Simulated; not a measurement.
{"formula": "AgTaP2O6(P2O7)", "space_group": "P2_12_12_1", "property": "electronic permittivity and Born charges", "method": {"name": "HSE06 perturbation theory, with the ions held, on the structure from r²SCAN", "program": "dft", "known_error": "In our tests of HSE06 on 19 crystals without moments, the electronic permittivity was typically 2% from the measured one, and at worst 35% too low."}, "notes": ["The indices and the reflectance, at normal incidence, hold well below the gap and above the vibrations, and the polarisability is by Clausius and Mossotti's relation. A single permittivity is a mean over directions, and the single index and the reflectance follow from the mean electronic permittivity. The principal indices are listed lowest first, and the birefringence is their spread.", "Tensors have x along a and y in the plane of a and b, and a Born tensor is that of the atom at its site's listed position, with a row for each direction of the field. An element's sites are numbered in the structure's order.", "The structure's stability wasn't tested in HSE06.", "The values leave out spin–orbit coupling.", "The remaining notes are on the crystal's structure and ground state.", "r²SCAN puts Cu's and Ag's filled d levels too high, so such a compound's gap is typically 0.8 to 1.5 eV too narrow, and can close.", "With spin–orbit coupling a gap in r²SCAN is usually too narrow, so it needn't be nearer the real one than the gap without."], "caution": "The crystal's structure or ground state is in some doubt; see the notes after the results.", "structure": {"cell": {"a": 7.098, "b": 8.304, "c": 17.458}, "sites": [["Ag", "4a", 0.2084, 0.2131, 0.4794], ["Ta", "4a", 0.2293, 0.777, 0.7144], ["P", "4a", 0.0651, 0.808, 0.4249], ["P", "4a", 0.0866, 0.3975, 0.9246], ["P", "4a", 0.0993, 0.4002, 0.6611], ["P", "4a", 0.0995, 0.8465, 0.1711], ["O", "4a", 0.0066, 0.2805, 0.9893], ["O", "4a", 0.0147, 0.8413, 0.6476], ["O", "4a", 0.0733, 0.5694, 0.9426], ["O", "4a", 0.0766, 0.3008, 0.2818], ["O", "4a", 0.0708, 0.8527, 0.0878], ["O", "4a", 0.0825, 0.8274, 0.8043], ["O", "4a", 0.1063, 0.2673, 0.1239], ["O", "4a", 0.1073, 0.4109, 0.5775], ["O", "4a", 0.1301, 0.5595, 0.7053], ["O", "4a", 0.1593, 0.9622, 0.4118], ["O", "4a", 0.1749, 0.0024, 0.2085], ["O", "4a", 0.1995, 0.6556, 0.4149], ["O", "4a", 0.2426, 0.7118, 0.1989]], "relaxed_in": "r²SCAN", "starting_structure": "a measured one from the Crystallography Open Database"}, "values": {"electronic_permittivity": 2.85, "refractive_index": 1.69, "principal_refractive_indices": [1.68, 1.686, 1.698], "birefringence": 0.018, "reflectance_below_the_gap": 0.065, "electronic_polarisability_Å3_per_formula_unit": 23.4, "electronic_permittivity_tensor": [[2.84, 0, 0], [0, 2.88, 0], [0, 0, 2.82]], "born_charges_e": [{"site": "Ag", "mean": 1.44, "tensor": [[1.35, 0.09, 0.07], [0.15, 1.51, 0.06], [0.07, 0.08, 1.45]]}, {"site": "Ta", "mean": 6.93, "tensor": [[7.05, -0.16, -0.48], [-0.1, 7.14, 0.19], [0.49, -0.24, 6.59]]}, {"site": "P1", "mean": 3.93, "tensor": [[4.27, -0.53, 0.14], [0.08, 3.37, 0.38], [0.68, 0.11, 4.16]]}, {"site": "P2", "mean": 3.98, "tensor": [[4.18, 0.2, 0.69], [-0.46, 3.49, 0.43], [0.17, -0.12, 4.28]]}, {"site": "P3", "mean": 4.21, "tensor": [[4.28, 0.54, 0.04], [0.1, 4.76, 0.35], [-0.99, -0.41, 3.58]]}, {"site": "P4", "mean": 4.3, "tensor": [[4.37, 0.2, -0.2], [0.56, 4.73, 0.24], [-0.81, -0.25, 3.78]]}, {"site": "O1", "mean": -1.8, "tensor": [[-1.23, -0.22, 0.62], [-0.11, -1.16, 0.39], [0.79, 0.51, -3.0]]}, {"site": "O2", "mean": -2.17, "tensor": [[-2.51, 0.67, -1.62], [0.55, -1.3, 0.67], [-1.54, 0.73, -2.69]]}, {"site": "O3", "mean": -1.41, "tensor": [[-1.19, -0.14, -0.09], [0.04, -1.87, -0.28], [-0.04, -0.19, -1.18]]}, {"site": "O4", "mean": -2.37, "tensor": [[-3.27, 0.96, 1.8], [0.99, -1.46, -0.68], [1.73, -0.76, -2.38]]}, {"site": "O5", "mean": -1.49, "tensor": [[-1.32, -0.07, -0.04], [-0.12, -1.19, -0.19], [-0.04, -0.08, -1.95]]}, {"site": "O6", "mean": -2.31, "tensor": [[-2.86, 0.88, 1.8], [0.82, -1.45, -0.73], [1.48, -0.67, -2.61]]}, {"site": "O7", "mean": -2.15, "tensor": [[-2.62, 0.46, -1.59], [0.54, -1.14, 0.54], [-1.7, 0.5, -2.68]]}, {"site": "O8", "mean": -1.41, "tensor": [[-1.14, -0.06, 0], [-0.01, -1.27, -0.22], [0.16, -0.07, -1.82]]}, {"site": "O9", "mean": -2.26, "tensor": [[-1.38, -1.09, -0.22], [-1.0, -4.23, -0.99], [-0.03, -0.35, -1.18]]}, {"site": "O10", "mean": -1.33, "tensor": [[-1.18, -0.18, 0.01], [-0.34, -1.68, -0.06], [-0.06, -0.04, -1.12]]}, {"site": "O11", "mean": -2.28, "tensor": [[-1.51, -1.2, -0.32], [-1.26, -4.18, -0.81], [-0.04, -0.31, -1.15]]}, {"site": "O12", "mean": -1.89, "tensor": [[-2.95, 1.35, -0.01], [1.07, -1.78, 0], [-0.11, -0.04, -0.94]]}, {"site": "O13", "mean": -1.92, "tensor": [[-2.34, 1.27, 0.11], [1.27, -2.3, -0.09], [0.03, -0.05, -1.11]]}]}, "ground_state": {"method": "r²SCAN", "program": "dft", "energy_above_hull_meV_per_atom": 0, "magnetic_order": "none"}, "notes_on_the_results": {"notes": ["The remaining notes are on the crystal's structure and ground state.", "The ground state's band edges weren't searched for again with spin–orbit coupling, so its gap with that may be too wide."]}, "run_times": {"this_property": ["HSE06 single point (76 atoms, 9 k-points): 3.2 min on 16 vCPUs (Intel Xeon).", "HSE06 DFPT permittivity and Born charges with their ground state (76 atoms, 9 k-points, further k-points of its own for the field's response): 9.8 min on 32 vCPUs (Intel Xeon).", "Together these used 6.1 vCPU-hours."]}}